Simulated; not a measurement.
{"material": "amorphous SiO₂/largely crystalline HfO₂ with an oxide layer of 50% Ga and 50% Sr", "family": "dipole layers between amorphous silica and largely crystalline hafnia", "design": {"dopant": "Sr", "codopant": "Ga", "share": 50}, "added_cations_1e14_per_cm2": {"Ga": 3.63, "Sr": 3.63}, "method": "Learned potentials made this structure. NEP89 quenched the two films, and PET-MAD relaxed them, and then, with every mass set to 25 u, melted the middle of the stack at 5000 K, held it at 3200 K for 4.5 ps, cooled it to 1400 K in 9 ps and then to 100 K, and relaxed it. r²SCAN at 500 eV (PAW, Γ point, dipole correction) then relaxed it for up to 12 steps, towards 0.12 eV/Å. Atoms tagged 0 stayed where the potentials put them, and those tagged 2 moved as one body. The undoped stacks' and crystalline oxides' values were calculated beforehand in the DFT code, with the same PAW files. A threshold shift is the vacuum step of a blank, which is the same stack with a layer of HfO₂, less this stack's.", "check_against_measurements": "This method missed its check: for six elements, differences between mean shifts were 0.32 V off, where 0.25 was allowed and predicting no change gives 0.44. That supports a large change's direction, and not its size. The other quantities are unchecked. No measured shift was compared for Ga. Measured with Sr alone, in other stacks: the most negative of five caps of unknown dose (Kirsch et al., Applied Physics Letters, 2008), whose shifts were 0.25 to 0.6 V in size (Sivasubramani et al., VLSI Symposium 2007).", "limits": "There is no silicon channel, gate metal or fixed charge, and the layer was put at the interface by hand. The potentials have no explicit long-range electrostatics. PET-MAD's energies favour large dipoles more than r²SCAN's do, so it probably exaggerates differences between layers. The slab's free faces can set its gap. The melt's height is fixed by an assumed volume for each oxide, which the added thickness mostly repeats.", "note": "This is one small glass. Its step scatters from glass to glass by 0.6 to 1.2 V, depending on the layer, so only the mean of many is a prediction. A state's shares are as the DFT code divides it among the atoms, and another division would give other shares.", "zero_of_the_shifts": "The blank only adds HfO₂ to HfO₂, which should shift nothing, yet its vacuum step lies 0.26 ± 0.05 V from that of the stack with no layer, for an unknown cause. So the zero of these shifts is unsure by about that much, and those from the blank were mostly more negative than the measured ones.", "threshold_shift_of_all_cells_V": {"mean": -0.615, "standard_error": 0.08, "cells": 128, "mean_from_the_stack_with_no_layer": -0.35}, "r2SCAN": {"vacuum_step_hafnia_less_silica_eV": 0.281, "slab_gap_eV": 3.639, "highest_filled_state_shares": {"O": 0.95, "Si": 0.0, "Hf": 0.04, "Ga": 0.0, "Sr": 0.0}, "lowest_empty_state_shares": {"O": 0.66, "Si": 0.11, "Hf": 0.04, "Ga": 0.09, "Sr": 0.09}, "threshold_shift_V": -1.335, "largest_force_left_eV_per_angstrom": 0.118, "dopants": {"Ga": {"effective_coordination_number": 3.88, "oxygen_bond_angstrom": 1.845, "share_of_its_oxygens_on_Si": 0.21, "share_of_its_oxygens_on_Hf": 0.71}, "Sr": {"effective_coordination_number": 4.59, "oxygen_bond_angstrom": 2.496, "share_of_its_oxygens_on_Si": 0.47, "share_of_its_oxygens_on_Hf": 0.47}}, "Si_O_Si_bridges": 45, "oxygens_on_one_Si": 6, "O_O_bonds": 0}, "structure_from_the_learned_potentials": {"cell_angstrom": [10.5, 10.5, 29.0], "elements": "O Si O O O Si Si Si Si O O Si O O Si O O Si O O O Si O O O O O Si Si Si O O O O O Si O Si O Si O O O Si Si O O O Si Si O O Si O Si O O O O O O Si O O Si O O O O O O Si Hf O O Hf O Hf O Hf O O Hf O Hf O O O O O Hf Hf Hf O O Hf O O O Hf O Hf O Hf O O O O Hf Hf Hf Hf O Hf O O O Hf O O O O O Hf O Hf O O O O Hf O O O O Hf O O O O O Hf O O O Ga Sr O O Ga O O Sr O Ga O O O Sr O Sr Ga", "tags": "000101101000011110101101111000110100010111000001100111101000011001010111222211211122221111112221221122221111221112222112212122111112211121222211111111111111111111", "positions_angstrom": [[9.705, 2.914, 5.372], [5.353, 4.503, 6.783], [2.316, 9.972, 5.897], [5.992, 3.838, 10.79], [0.91, 6.389, 7.712], [9.6, 7.944, 12.185], [4.457, 8.501, 12.9], [0.956, 6.766, 6.113], [1.864, 8.486, 11.116], [6.154, 0.969, 7.978], [7.594, 1.298, 5.81], [10.492, 2.656, 8.522], [0.578, 3.699, 7.427], [7.273, 8.771, 9.989], [4.877, 2.661, 11.164], [1.613, 7.456, 9.931], [1.673, 9.991, 10.515], [9.18, 1.547, 6.149], [5.144, 10.01, 10.134], [6.654, 5.392, 6.403], [0.901, 3.778, 11.977], [3.983, 5.565, 13.672], [1.204, 1.643, 8.9], [4.819, 6.918, 13.227], [5.929, 9.012, 12.352], [3.878, 9.412, 14.086], [8.983, 7.2, 13.45], [7.882, 5.614, 7.409], [3.874, 9.891, 6.433], [2.011, 6.292, 8.898], [9.195, 9.539, 12.268], [6.632, 6.214, 10.195], [5.508, 2.968, 6.266], [3.403, 5.836, 15.162], [10.183, 0.298, 5.799], [0.75, 9.684, 6.362], [4.953, 0.424, 5.731], [7.798, 7.306, 9.71], [9.308, 1.839, 7.747], [2.287, 4.401, 11.413], [9.751, 0.118, 9.907], [3.432, 3.306, 11.463], [0.666, 5.363, 5.29], [6.073, 1.426, 6.413], [3.725, 6.947, 6.596], [9.153, 5.271, 6.564], [5.13, 4.514, 8.404], [2.147, 4.989, 9.884], [9.89, 3.258, 11.532], [10.303, 4.247, 6.106], [4.221, 5.457, 6.138], [9.909, 3.285, 9.892], [0.771, 0.11, 9.316], [7.433, 0.515, 11.186], [6.318, 4.733, 9.503], [3.804, 10.355, 7.997], [9.752, 1.662, 12.024], [2.442, 7.147, 5.66], [4.506, 8.368, 6.358], [0.769, 9.697, 7.995], [0.193, 8.203, 5.896], [6.453, 9.73, 10.993], [5.455, 1.892, 12.445], [7.91, 7.113, 8.059], [4.909, 0.551, 8.947], [0.739, 8.044, 12.223], [7.689, 4.542, 8.63], [4.559, 1.891, 9.774], [3.37, 6.848, 8.192], [3.333, 8.411, 11.745], [9.06, 7.194, 10.768], [9.047, 0.363, 11.338], [0.854, 6.562, 23.271], [0.845, 2.56, 21.703], [0.853, 5.085, 21.887], [4.352, 1.308, 23.284], [8.359, 8.629, 17.802], [2.324, 10.304, 18.32], [2.603, 5.411, 23.704], [0.725, 2.33, 19.569], [3.81, 3.389, 17.732], [7.796, 5.956, 18.144], [6.101, 3.971, 22.177], [6.104, 0.16, 23.71], [0.85, 1.305, 23.283], [7.85, 10.338, 21.889], [7.781, 0.898, 17.931], [2.639, 3.844, 20.087], [2.578, 9.042, 20.015], [2.847, 0.55, 16.477], [7.574, 4.555, 16.511], [4.424, 2.539, 19.617], [7.852, 6.561, 23.274], [4.348, 7.809, 21.696], [0.852, 10.34, 21.882], [9.738, 4.976, 18.43], [2.6, 2.602, 23.658], [7.847, 2.561, 21.698], [0.653, 1.026, 17.92], [9.492, 10.293, 18.251], [6.104, 7.851, 23.651], [7.851, 1.31, 23.282], [4.353, 10.336, 21.895], [2.602, 3.97, 22.182], [9.705, 3.766, 20.076], [5.815, 1.214, 19.501], [2.647, 1.324, 19.577], [7.199, 2.821, 15.271], [6.101, 9.223, 22.179], [9.601, 9.226, 22.168], [4.646, 10.023, 15.856], [2.566, 5.031, 18.471], [9.41, 4.99, 16.184], [4.352, 6.556, 23.279], [2.595, 7.854, 23.649], [9.594, 2.606, 23.66], [7.847, 7.811, 21.689], [0.844, 7.62, 19.551], [2.629, 6.538, 19.836], [9.603, 5.416, 23.701], [4.351, 5.085, 21.888], [8.85, 4.148, 12.288], [9.602, 7.856, 23.639], [4.218, 7.854, 19.395], [4.348, 2.557, 21.698], [2.6, 9.222, 22.174], [4.041, 9.245, 17.866], [0.916, 3.728, 18.127], [9.693, 6.448, 19.828], [6.105, 8.293, 19.859], [7.98, 7.583, 19.415], [9.603, 0.162, 23.699], [6.102, 5.41, 23.702], [9.58, 8.992, 20.012], [1.783, 3.054, 15.26], [7.608, 2.207, 19.555], [2.597, 0.159, 23.702], [6.385, 5.759, 15.508], [7.851, 5.088, 21.886], [0.854, 7.81, 21.685], [6.099, 2.602, 23.653], [9.6, 3.973, 22.183], [6.069, 3.704, 20.048], [0.8, 8.992, 18.037], [5.044, 4.355, 13.576], [3.185, 2.487, 16.23], [7.144, 5.614, 12.792], [4.59, 1.771, 15.296], [0.934, 6.197, 17.974], [5.634, 2.632, 14.124], [6.504, 10.492, 15.409], [2.698, 5.453, 12.628], [7.834, 8.408, 15.487], [5.434, 8.197, 15.901], [4.852, 6.538, 16.209], [8.162, 3.414, 18.035], [9.47, 1.207, 19.798], [9.27, 0.153, 15.962], [0.748, 5.062, 14.624], [4.249, 6.305, 17.934], [0.787, 0.899, 15.123], [7.706, 1.151, 16.113]]}, "structure_after_r2SCAN": {"cell_angstrom": [10.5, 10.5, 29.0], "elements": "O Si O O O Si Si Si Si O O Si O O Si O O Si O O O Si O O O O O Si Si Si O O O O O Si O Si O Si O O O Si Si O O O Si Si O O Si O Si O O O O O O Si O O Si O O O O O O Si Hf O O Hf O Hf O Hf O O Hf O Hf O O O O O Hf Hf Hf O O Hf O O O Hf O Hf O Hf O O O O Hf Hf Hf Hf O Hf O O O Hf O O O O O Hf O Hf O O O O Hf O O O O Hf O O O O O Hf O O O Ga Sr O O Ga O O Sr O Ga O O O Sr O Sr Ga", "tags": "000101101000011110101101111000110100010111000001100111101000011001010111222211211122221111112221221122221111221112222112212122111112211121222211111111111111111111", "positions_angstrom": [[9.705, 2.914, 5.372], [5.353, 4.503, 6.783], [2.316, 9.972, 5.897], [5.89, 3.848, 10.763], [0.91, 6.389, 7.712], [9.667, 7.925, 12.122], [4.442, 8.474, 12.769], [0.956, 6.766, 6.113], [1.902, 8.487, 11.051], [6.154, 0.969, 7.978], [7.594, 1.298, 5.81], [10.492, 2.656, 8.522], [0.578, 3.699, 7.427], [7.273, 8.784, 9.969], [4.753, 2.668, 11.071], [1.565, 7.472, 9.879], [1.696, 10.008, 10.496], [9.18, 1.547, 6.149], [5.169, 10.067, 10.16], [6.654, 5.392, 6.403], [0.782, 3.856, 11.926], [3.902, 5.566, 13.541], [1.204, 1.643, 8.9], [4.766, 6.893, 13.082], [5.964, 8.959, 12.32], [3.751, 9.442, 13.837], [9.067, 7.124, 13.352], [7.882, 5.614, 7.409], [3.874, 9.891, 6.433], [2.011, 6.292, 8.898], [9.233, 9.514, 12.256], [6.656, 6.218, 10.192], [5.508, 2.968, 6.266], [3.302, 5.911, 15.004], [10.183, 0.298, 5.799], [0.75, 9.684, 6.362], [4.953, 0.424, 5.731], [7.812, 7.322, 9.699], [9.308, 1.839, 7.747], [2.192, 4.395, 11.36], [9.756, 0.116, 9.902], [3.282, 3.247, 11.38], [0.666, 5.363, 5.29], [6.073, 1.426, 6.413], [3.725, 6.947, 6.596], [9.153, 5.271, 6.564], [5.13, 4.514, 8.404], [2.097, 4.968, 9.824], [9.816, 3.253, 11.497], [10.303, 4.247, 6.106], [4.221, 5.457, 6.138], [9.864, 3.262, 9.862], [0.775, 0.114, 9.314], [7.464, 0.512, 11.213], [6.316, 4.738, 9.508], [3.804, 10.355, 7.997], [9.785, 1.651, 12.026], [2.442, 7.147, 5.66], [4.506, 8.368, 6.358], [0.769, 9.697, 7.995], [0.193, 8.203, 5.896], [6.479, 9.74, 10.999], [5.318, 1.817, 12.294], [7.91, 7.113, 8.059], [4.909, 0.551, 8.947], [0.803, 8.057, 12.187], [7.689, 4.542, 8.63], [4.478, 1.918, 9.664], [3.37, 6.848, 8.192], [3.417, 8.361, 11.52], [9.117, 7.232, 10.69], [9.072, 0.349, 11.344], [0.66, 6.666, 22.871], [0.651, 2.664, 21.303], [0.659, 5.19, 21.487], [4.158, 1.412, 22.884], [8.181, 8.701, 17.424], [2.122, 10.415, 17.909], [2.409, 5.516, 23.303], [0.534, 2.434, 19.179], [3.642, 3.532, 17.368], [7.573, 6.021, 17.837], [5.907, 4.076, 21.777], [5.909, 0.264, 23.31], [0.656, 1.409, 22.883], [7.655, 10.443, 21.489], [7.584, 0.954, 17.551], [2.452, 3.957, 19.694], [2.367, 9.166, 19.611], [2.622, 0.628, 16.048], [7.386, 4.636, 16.245], [4.233, 2.637, 19.232], [7.658, 6.665, 22.874], [4.154, 7.913, 21.296], [0.658, 10.444, 21.482], [9.572, 5.077, 18.072], [2.406, 2.706, 23.258], [7.653, 2.666, 21.298], [0.455, 1.139, 17.528], [9.313, 10.383, 17.875], [5.91, 7.955, 23.251], [7.657, 1.414, 22.882], [4.158, 10.44, 21.495], [2.408, 4.074, 21.782], [9.545, 3.872, 19.693], [5.602, 1.294, 19.081], [2.457, 1.437, 19.157], [7.115, 2.915, 14.958], [5.907, 9.327, 21.779], [9.407, 9.33, 21.768], [4.519, 10.144, 15.575], [2.402, 5.154, 18.102], [9.195, 5.093, 15.868], [4.158, 6.66, 22.878], [2.401, 7.958, 23.249], [9.4, 2.71, 23.26], [7.653, 7.915, 21.289], [0.656, 7.738, 19.148], [2.417, 6.66, 19.451], [9.409, 5.521, 23.301], [4.157, 5.189, 21.488], [8.67, 4.074, 12.149], [9.408, 7.961, 23.239], [4.033, 7.989, 19.055], [4.154, 2.662, 21.298], [2.406, 9.326, 21.774], [3.87, 9.375, 17.498], [0.75, 3.844, 17.737], [9.525, 6.563, 19.428], [5.923, 8.434, 19.478], [7.786, 7.68, 19.044], [9.409, 0.266, 23.299], [5.908, 5.514, 23.302], [9.395, 9.096, 19.615], [1.687, 3.214, 14.879], [7.404, 2.27, 19.184], [2.403, 0.264, 23.302], [6.233, 5.847, 15.208], [7.657, 5.193, 21.486], [0.66, 7.915, 21.285], [5.904, 2.707, 23.253], [9.406, 4.078, 21.782], [5.887, 3.785, 19.638], [0.612, 9.095, 17.62], [4.901, 4.318, 13.406], [3.003, 2.584, 15.908], [7.088, 5.601, 12.796], [4.522, 1.858, 15.188], [0.768, 6.31, 17.53], [5.55, 2.605, 13.933], [6.359, 10.622, 14.954], [2.63, 5.494, 12.488], [7.737, 8.553, 15.116], [5.362, 8.326, 15.609], [4.777, 6.683, 15.978], [8.03, 3.462, 17.696], [9.284, 1.3, 19.416], [9.118, 0.209, 15.589], [0.69, 5.359, 14.619], [4.14, 6.427, 17.666], [0.583, 1.1, 14.718], [7.569, 1.221, 15.746]]}, "run_times": ["melt and quench of 2 cells with the learned potential PET-MAD, 64 runs (162 atoms): 2,303 to 5,479 s each on 4 vCPUs (AMD EPYC, Intel Xeon).", "r²SCAN relaxation, 128 runs (162 atoms): 106 to 926 s each on 16 vCPUs (AMD EPYC, Intel Xeon).", "HSE06 single point, 4 runs (162 atoms): 407 to 569 s each on 16 vCPUs (AMD EPYC)."]}